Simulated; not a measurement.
{"formula": "LiCuO2", "space_group": "C2/m", "property": "elastic stiffness", "method": {"name": "r²SCAN, from the stresses under strains of about 1% with the atoms relaxed, at 0 K", "program": "dft", "known_error": "In our tests of r²SCAN on semiconductors and insulators without moments, the bulk modulus was typically 6% from the measured one (167 crystals), and the shear modulus 4%, mostly too high (57)."}, "notes": ["The constants are the independent ones, in Voigt's notation, with x along a and y in the plane of a and b.", "The first three moduli are a polycrystal's, as Hill's means of Reuss's and Voigt's bounds, and they give the sound speeds and the Debye temperature. The hydrostatic bulk modulus is a single crystal's, in the limit of zero pressure. The minimum conductivity is Cahill's estimate of what vibrations alone would carry in the same solid fully disordered, at high temperature, and isn't the crystal's.", "An elastically stable crystal can still have unstable vibrations.", "The remaining notes are on the crystal's structure and ground state.", "A real form can lie above another if it is made at high pressure or temperature. DFT can also misrank two forms, as r²SCAN puts rutile above anatase, and hcp Co above bcc.", "In our tests on oxides and fluorides of Cu or Ag that is beyond divalent, the gap in r²SCAN was typically 45 to 65% narrower than HSE06's, which may itself be too wide."], "caution": "Some of these results are doubtful; see the notes after them.", "values": {"bulk_modulus_GPa": 91.9, "shear_modulus_GPa": 49.0, "young_modulus_GPa": 125, "poisson_ratio": 0.27, "elastically_stable": true, "elastic_constants_GPa": {"C11": 115, "C12": 35.0, "C13": 34.0, "C22": 387, "C23": 66.7, "C33": 193, "C44": 63.6, "C55": 22.4, "C66": 28.7, "C15": -9.2, "C25": 2.9, "C35": -23.1, "C46": 4.3}, "density_g_per_cm3": 4.58, "hydrostatic_bulk_modulus_GPa": 76.3, "bulk_modulus_bounds_GPa": [76.3, 107], "shear_modulus_bounds_GPa": [37.7, 60.2], "universal_anisotropy_index": 3.4, "bulk_over_shear_modulus": 1.88, "young_moduli_along_x_y_z_GPa": [106, 352, 153], "linear_compressibilities_along_x_y_z_per_TPa": [7.65, 1.08, 4.37], "longitudinal_sound_speed_km_per_s": 5.86, "transverse_sound_speed_km_per_s": 3.27, "mean_sound_speed_km_per_s": 3.64, "debye_temperature_K": 516, "minimum_lattice_thermal_conductivity_W_per_m_K": 1.6}, "structure": {"cell": {"a": 5.722, "b": 2.693, "c": 5.53, "beta": 119.25}, "sites": [["Li", "2a", 0, 0, 0], ["Cu", "2c", 0, 0, 0.5], ["O", "4i", 0.4238, 0, 0.2493]], "relaxed_in": "r²SCAN", "starting_structure": "a calculated one from the Materials Project"}, "ground_state": {"method": "r²SCAN", "program": "dft", "energy_above_hull_meV_per_atom": 26, "magnetic_order": "none"}, "notes_on_the_results": {"notes": ["The crystal is so anisotropic that its polycrystal's moduli are only a rough guide.", "The remaining notes are on the crystal's structure and ground state.", "The crystal lies 26 meV per atom above another structure of this formula, one from OQMD in space group P2_1/c."]}, "run_times": {"this_property": ["r²SCAN relaxation in a fixed cell for the elastic constants, 9 runs (4 atoms, 1,500 k-points): from 7 s (1 step) to 25 s (4 steps) on 16 vCPUs (AMD EPYC), summing to 1.9 min."]}}